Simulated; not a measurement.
{"formula": "Mn3(AsO4)(OH)4", "space_group": "Pnma", "property": "electric field gradients and quadrupole couplings", "method": {"name": "r²SCAN+U (U = 1.7 eV on Mn)", "program": "dft", "known_error": "In our tests on 74 crystals, none a known magnet or with a U, 83 quadrupole couplings lay typically 10% from the measured ones, but small ones can be far off, and in four salts with nearly degenerate d orbitals Fe's Mössbauer splittings were mostly 1.6 to 3 times too large."}, "notes": ["The gradients are for atoms at rest. Vzz is the tensor's principal value of largest size. A coupling is the size of eQVzz/h, for the isotope's tabulated quadrupole moment Q (Stone, IAEA, INDC(NDS)-0833, 2021). A site's number counts its element's sites in the structure's order.", "The gradients are those of the magnetic state, whose order, uneven filling of the orbitals or slight distortion can give a site a gradient or an asymmetry that the structure's symmetry forbids. Where it makes a site's atoms differ, the largest is given. An NQR line leaves out the hyperfine field of that order, which would split it.", "Our tests had no ²H. Where water or a CH₃, NH₃ or NH₄ group turns, a measured coupling is an average, and can be far smaller.", "The remaining notes are on the crystal's structure and ground state.", "In our tests on oxides of divalent Mn or Ni, the gap in r²SCAN with a U was mostly too narrow, by up to 1.8 eV.", "r²SCAN+U can choose the wrong magnetic order, or give one to a crystal that really has none."], "caution": "The crystal's structure or ground state is in some doubt; see the notes after the results.", "structure": {"cell": {"a": 9.513, "b": 13.084, "c": 5.371}, "sites": [["Mn", "4a", 0, 0, 0], ["Mn", "8d", 0.0228, 0.1305, 0.4849], ["H", "8d", 0.1762, 0.1357, 0.0505], ["H", "8d", 0.2003, 0.522, 0.6966], ["As", "4c", 0.3489, 0.25, 0.5247], ["O", "4c", 0.1707, 0.25, 0.5546], ["O", "4c", 0.3995, 0.25, 0.2206], ["O", "8d", 0.0901, 0.6441, 0.1708], ["O", "8d", 0.0991, 0.5053, 0.6883], ["O", "8d", 0.143, 0.0821, 0.1592]], "relaxed_in": "r²SCAN+U (U = 1.7 eV on Mn)", "starting_structure": "a measured one from the Crystallography Open Database"}, "values": {"sites": {"Mn1": {"Vzz_1e21_V_per_m2": 0.9, "asymmetry": 0.54, "isotope": "55Mn", "quadrupole_coupling_size_MHz": 7.16, "highest_NQR_line_MHz": 2.05}, "Mn2": {"Vzz_1e21_V_per_m2": 2.47, "asymmetry": 0.26, "isotope": "55Mn", "quadrupole_coupling_size_MHz": 19.7, "highest_NQR_line_MHz": 5.82}, "H1": {"Vzz_1e21_V_per_m2": 4.33, "asymmetry": 0.03, "isotope": "2H", "quadrupole_coupling_size_MHz": 0.3, "highest_NQR_line_MHz": 0.227}, "H2": {"Vzz_1e21_V_per_m2": 3.13, "asymmetry": 0.04, "isotope": "2H", "quadrupole_coupling_size_MHz": 0.216, "highest_NQR_line_MHz": 0.164}, "As": {"Vzz_1e21_V_per_m2": 0.49, "asymmetry": 0.43, "Vzz_axis": "at 62° to its shortest bond (to O)", "isotope": "75As", "quadrupole_coupling_size_MHz": 3.72, "highest_NQR_line_MHz": 1.91}, "O1": {"Vzz_1e21_V_per_m2": 12.9, "asymmetry": 0.24, "isotope": "17O", "quadrupole_coupling_size_MHz": 7.99, "highest_NQR_line_MHz": 2.37}, "O2": {"Vzz_1e21_V_per_m2": 13.6, "asymmetry": 0.15, "isotope": "17O", "quadrupole_coupling_size_MHz": 8.4, "highest_NQR_line_MHz": 2.51}, "O3": {"Vzz_1e21_V_per_m2": 12.8, "asymmetry": 0.32, "isotope": "17O", "quadrupole_coupling_size_MHz": 7.95, "highest_NQR_line_MHz": 2.34}, "O4": {"Vzz_1e21_V_per_m2": 8.35, "asymmetry": 0.6, "isotope": "17O", "quadrupole_coupling_size_MHz": 5.17, "highest_NQR_line_MHz": 1.46}, "O5": {"Vzz_1e21_V_per_m2": 11.6, "asymmetry": 0.5, "isotope": "17O", "quadrupole_coupling_size_MHz": 7.18, "highest_NQR_line_MHz": 2.06}}}, "ground_state": {"method": "r²SCAN+U", "program": "dft", "energy_above_hull_meV_per_atom": 0, "magnetic_order": "antiferromagnetic"}, "notes_on_the_results": {"notes": ["By Löwdin's projections, As's p orbital along the axis of Vzz holds 0.68 electrons, and the two across it 0.66 each on average. These counts move charge from anions to cations, so they compare only between sites with like neighbours, and to about 0.03 electron. In our tests an imbalance of under 0.2 electron followed the gradient poorly.", "The remaining notes are on the crystal's structure and ground state.", "The electrons with a U may settle in several states, and this is the lowest that a search found in this cell."]}, "run_times": {"this_property": ["r²SCAN+U single point with electric field gradients (64 atoms, 60 k-points, spin-polarised): 1.8 min on 16 vCPUs (AMD EPYC).", "r²SCAN+U single point (64 atoms, 60 k-points, spin-polarised): 1.7 min on 16 vCPUs (AMD EPYC).", "Together these used 55 vCPU-minutes."]}}